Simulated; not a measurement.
{"title": "Se in place of As, by its depth in GaAs(110)", "sort": "surface segregation", "process": "epitaxy on GaAs from the vapour, or its doping, pretreatment or contamination", "equation": "Se (deep) + As (shallow) → Se (shallow) + As (deep)", "surface": "GaAs(110): unreconstructed, and the face of cleavage rather than the usual one of growth. It is clean.", "series": [{"series": "surface segregation, as the dopant changes (its sublattice: anion sites; crystal: GaAs; face: (110); cover: none)", "what_changes": "the dopant", "here": "Se"}, {"series": "surface segregation, as the face changes (dopant: Se; its sublattice: anion sites; crystal: GaAs; cover: none)", "what_changes": "the face", "here": "(110)"}, {"series": "surface segregation, as the crystal changes (dopant: Se; its sublattice: anion sites; face: (110); cover: none)", "what_changes": "the crystal", "here": "GaAs"}], "method": {"slab": "The slab has 9 atomic layers, and was built at the bulk's r²SCAN+rVV10 lattice constants. Its lowest layer is held, as is the underside's ending of H. The top's reconstruction and cover were chosen, and weren't tested against others. The dopant was relaxed from the lattice's sites, and from those with four neighbours in the lattice also with one bond stretched. No other form, such as an interstitial, was searched for. For this record DFT relaxed all but the 24 held atoms of the slab's 120 (Ga₅₄As₅₃H₁₂Se), in a periodic cell of 11.98 by 11.30 Å at 90° (1.35 nm²) that is 30 Å high.", "dft": "Plane-wave PAW DFT in our DFT code, with a cutoff of 510 eV (around which the plane waves fade out), a 2×2 mesh of k-points shifted from Γ by 0.5 and 0.5 of a step, Gaussian smearing of 0.02 eV and a dipole correction. Structures were converged on r²SCAN+rVV10's own forces, to 0.03 eV/Å unless a doubt says otherwise, by our optimiser, in which a learned potential only chooses the next point. Each energy is then a single point with a search for lower electronic states, magnetic ones included. The values in HSE06-D3(BJ), rev-vdW-DF2 and RPBE are such single points on r²SCAN+rVV10's structures, and not those methods' own minima or saddles. RPBE has no dispersion term, so can put a state that dispersion binds, as it does a large adsorbed molecule, far too high. The values on a finer k-mesh are single points on the same structures.", "search": "Each slab was relaxed by DFT from the built lattice, with no search for rebuilt forms, so a lower form may exist.", "warnings": "The optimiser's points go through the program's interface for dynamics, which can warn of a trajectory's energy whenever the search jumps to an unrelated structure. A real change of electronic state at a given structure shows against its single point, and is then listed as a doubt."}, "known_errors": ["This sort of step missed our check against measurements. Against 6 measured segregation enthalpies on Si(001) and Ge(001), r²SCAN+rVV10 was off by 0.29 eV on average (53% of their mean size), and too low in 4. On the same structures the error was 0.30 eV (53%) in HSE06-D3(BJ), 0.26 eV (47%) in rev-vdW-DF2, 0.28 eV (51%) in RPBE. Of 9 differences over 0.3 eV between those cases, r²SCAN+rVV10 had the right sign in 8, and was off by 0.39 eV (72%) on average. The references are all one laboratory's, from growth that may not have reached equilibrium, and no compound was checked.", "On our structures, mostly of non-metals, VASP's single points repeated 133 of r²SCAN+rVV10's barriers to 0.008 eV on average (1% of their mean size), and 159 reaction energies to 0.012 eV (1%). A finer k-mesh moved such values by under 0.01 eV on average (under 1%), and by 0.17 eV at most.", "Segregation energies can depend more on the k-mesh than that average, where the dopant gives a carrier. A dopant can also give its carrier to the surface's own states, and its energy then needn't have levelled off by the deep reference's layer.", "Energies are electronic ones, extrapolated to no smearing, with no zero-point, thermal or entropy terms and no spin–orbit coupling. They hold for this slab and coverage, and the slab's size wasn't varied for this case."], "doubts": ["Some of these results are doubtful; see the notes after them."], "values": [{"quantity": "segregation energy to the top atomic layer", "definition": "The neutral slab's energy with the Se atom there, less that with it in the sixth atomic layer, so it's negative where the shallower site is favoured. There is one Se atom to 135 Å² of the face, so neither state is the dilute bulk's. A state whose carrier was spread out was also relaxed from the structure and moments of one in which it's trapped.", "eV": {"r²SCAN+rVV10": -0.94, "HSE06-D3(BJ)": -0.99, "rev-vdW-DF2": -0.78, "RPBE": -0.79, "r²SCAN+rVV10 on a finer k-mesh": -0.86}, "agreement": "The slab's 3 methods with dispersion agree on the sign, and span 0.21 eV, or 22% of r²SCAN+rVV10's value. RPBE, without dispersion, has the same sign as r²SCAN+rVV10."}, {"quantity": "segregation energy to the second atomic layer", "definition": "As for the value before, at this site.", "eV": {"r²SCAN+rVV10": -0.41, "HSE06-D3(BJ)": -0.41, "rev-vdW-DF2": -0.36, "RPBE": -0.39, "r²SCAN+rVV10 on a finer k-mesh": -0.33}, "agreement": "The slab's 3 methods with dispersion agree on the sign, and span 0.05 eV, or 12% of r²SCAN+rVV10's value. RPBE, without dispersion, has the same sign as r²SCAN+rVV10."}, {"quantity": "segregation energy to the third atomic layer", "definition": "As for the value before, at this site.", "eV": {"r²SCAN+rVV10": -0.29, "HSE06-D3(BJ)": -0.31, "rev-vdW-DF2": -0.24, "RPBE": -0.25, "r²SCAN+rVV10 on a finer k-mesh": -0.23}, "agreement": "The slab's 3 methods with dispersion agree on the sign, and span 0.07 eV, or 24% of r²SCAN+rVV10's value. RPBE, without dispersion, has the same sign as r²SCAN+rVV10."}, {"quantity": "segregation energy to the fourth atomic layer", "definition": "As for the value before, at this site.", "eV": {"r²SCAN+rVV10": -0.22, "HSE06-D3(BJ)": -0.23, "rev-vdW-DF2": -0.18, "RPBE": -0.19, "r²SCAN+rVV10 on a finer k-mesh": -0.16}, "agreement": "The slab's 3 methods with dispersion agree on the sign, and span 0.05 eV, or 23% of r²SCAN+rVV10's value. RPBE, without dispersion, has the same sign as r²SCAN+rVV10."}], "notes": ["HSE06-D3(BJ)'s values are less sure, since the program warned of the state “Se in the third atomic layer”, the state “Se in the fourth atomic layer” and the state “Se in the sixth atomic layer” (gap may close)."], "states": {"about": "All of these are r²SCAN+rVV10's, unless a key names another method. An atom's number is its place in the cell, and a bonded neighbour is any atom within about 1.3 times the sum of the covalent radii, which at a saddle can be a mere contact. Atoms' moments are Hirshfeld's. A slab's gap and edges are those of the whole thin slab at its k-points, surface states and underside included, so they aren't the material's own. Those points omit Γ, so they can overstate even the slab's gap, and serve only to compare states. The dipole is the whole cell's, and is positive where its positive end is on top.", "each": [{"state": "Se in the top atomic layer", "formula": "Ga₅₄As₅₃H₁₂Se", "forms_relaxed_by_dft": 1, "bonded_neighbours_Å": {"Se2": "Ga4 2.42, Ga14 2.46, Ga5 2.62"}, "bader_charges_e": {"Se2": -0.77}, "moments_muB": {"cell": 1.0, "Ga5": 0.49, "As3": 0.11}, "gap_eV": {"r²SCAN+rVV10": 0.89, "HSE06-D3(BJ)": 1.16}, "band_edges_from_the_vacuum_eV": {"r²SCAN+rVV10": {"highest_filled": -4.69, "lowest_empty": -3.79}, "HSE06-D3(BJ)": {"highest_filled": -4.75, "lowest_empty": -3.59}}, "dipole_e_Å": -0.15, "positions_Å": "Se2 3.96 1.25 23.28; Ga4 1.88 2.36 22.75; Ga5 6.11 2.74 23.30; Ga14 3.99 -0.11 21.23"}, {"state": "Se in the second atomic layer", "formula": "Ga₅₄As₅₃H₁₂Se", "forms_relaxed_by_dft": 2, "bonded_neighbours_Å": {"Se17": "Ga29 2.49, Ga20 2.52, Ga21 2.52, Ga5 2.65"}, "bader_charges_e": {"Se17": -0.81}, "moments_muB": {"cell": 1.0, "Ga5": 0.47, "As2": 0.11, "As3": 0.11}, "gap_eV": {"r²SCAN+rVV10": 0.76, "HSE06-D3(BJ)": 1.02}, "band_edges_from_the_vacuum_eV": {"r²SCAN+rVV10": {"highest_filled": -4.64, "lowest_empty": -3.88}, "HSE06-D3(BJ)": {"highest_filled": -4.69, "lowest_empty": -3.67}}, "dipole_e_Å": -0.24, "positions_Å": "Ga5 5.99 2.62 23.39; Se17 5.99 4.13 21.20; Ga20 3.96 5.61 21.30; Ga21 8.02 5.61 21.30; Ga29 5.99 2.70 19.16"}, {"state": "Se in the third atomic layer", "formula": "Ga₅₄As₅₃H₁₂Se", "forms_relaxed_by_dft": 3, "bonded_neighbours_Å": {"Se26": "Ga38 2.53, Ga29 2.55, Ga28 2.55, Ga14 2.64"}, "bader_charges_e": {"Se26": -0.82}, "moments_muB": {"cell": 1.0}, "gap_eV": {"r²SCAN+rVV10": 0.21, "HSE06-D3(BJ)": 0.34}, "band_edges_from_the_vacuum_eV": {"r²SCAN+rVV10": {"highest_filled": -4.07, "lowest_empty": -3.86}, "HSE06-D3(BJ)": {"highest_filled": -3.99, "lowest_empty": -3.65}}, "dipole_e_Å": -0.31, "positions_Å": "Ga14 3.99 -0.16 21.48; Se26 3.99 1.30 19.28; Ga28 1.91 2.78 19.24; Ga29 6.07 2.78 19.24; Ga38 3.99 -0.13 17.19"}, {"state": "Se in the fourth atomic layer", "formula": "Ga₅₄As₅₃H₁₂Se", "forms_relaxed_by_dft": 3, "bonded_neighbours_Å": {"Se41": "Ga53 2.52, Ga45 2.55, Ga44 2.55, Ga29 2.60"}, "bader_charges_e": {"Se41": -0.81}, "moments_muB": {"cell": 1.0, "Ga5": 0.12}, "gap_eV": {"r²SCAN+rVV10": 0.19, "HSE06-D3(BJ)": 0.32}, "band_edges_from_the_vacuum_eV": {"r²SCAN+rVV10": {"highest_filled": -4.13, "lowest_empty": -3.94}, "HSE06-D3(BJ)": {"highest_filled": -4.06, "lowest_empty": -3.73}}, "dipole_e_Å": -0.43, "positions_Å": "Ga29 5.99 2.64 19.35; Se41 5.99 4.15 17.24; Ga44 3.91 5.62 17.27; Ga45 8.07 5.62 17.27; Ga53 5.99 2.69 15.19"}, {"state": "Se in the sixth atomic layer", "formula": "Ga₅₄As₅₃H₁₂Se", "forms_relaxed_by_dft": 3, "bonded_neighbours_Å": {"Se65": "Ga77 2.52, Ga68 2.56, Ga69 2.56, Ga53 2.57"}, "bader_charges_e": {"Se65": -0.81}, "moments_muB": {"cell": 1.0}, "gap_eV": {"r²SCAN+rVV10": 0.11, "HSE06-D3(BJ)": 0.23}, "band_edges_from_the_vacuum_eV": {"r²SCAN+rVV10": {"highest_filled": -4.08, "lowest_empty": -3.96}, "HSE06-D3(BJ)": {"highest_filled": -4.0, "lowest_empty": -3.77}}, "dipole_e_Å": -0.7, "positions_Å": "Ga53 5.99 2.66 15.37; Se65 5.99 4.14 13.27; Ga68 3.91 5.62 13.27; Ga69 8.07 5.62 13.27; Ga77 5.99 2.68 11.21"}]}, "notes_on_the_results": {"doubts": ["In the deep reference the dopant's carrier is spread out, while with the dopant in some shallower sites it's trapped on one other atom. Those values include that trapping, which a hybrid tends to favour."]}, "run_times": ["r²SCAN+rVV10 relaxation in our DFT code, with the learned potential PET-MAD choosing the steps, 12 runs (120 atoms): 391 to 2,009 s each on 32 vCPUs (AMD EPYC, Intel Xeon).", "r²SCAN+rVV10 single point in our DFT code, with a search for lower electronic states, 12 runs (120 atoms): 208 to 856 s each on 32 vCPUs (AMD EPYC, Intel Xeon).", "rev-vdW-DF2 single point in our DFT code, with a search for lower electronic states, 5 runs (120 atoms): 208 to 564 s each on 32 vCPUs (AMD EPYC, Intel Xeon).", "RPBE single point in our DFT code, with a search for lower electronic states, 5 runs (120 atoms): 245 to 359 s each on 32 vCPUs (AMD EPYC, Intel Xeon).", "HSE06-D3(BJ) single point in our DFT code, with a search for lower electronic states, 4 runs (120 atoms): 39 to 51 s each on one H100.", "r²SCAN+rVV10 single point in our DFT code, with a search for lower electronic states, 5 runs (120 atoms): 550 to 774 s each on 60 vCPUs (AMD EPYC, Intel Xeon).", "HSE06-D3(BJ) single point in our DFT code, with a search for lower electronic states (120 atoms): 868 s on 60 vCPUs (AMD EPYC)."]}